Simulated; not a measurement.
{"formula": "Cu4Zn4Ga", "space_group": "I4/mmm", "property": "Bader charges", "method": {"name": "r²SCAN, with Bader's analysis of the density", "program": "our DFT code", "known_error": "In our tests on over 100 crystals, our DFT code's and VASP's mean charges of an element differed by 0.01 e in the median, and by about 0.3 e at most, in perchlorates, where our DFT code's match a calculation with all the electrons."}, "notes": ["A Bader charge is not an oxidation state: in a salt it's usually smaller, and in an alloy it also counts how the atoms share the space.", "Our own script averages the atoms' charges, and gives any maximum of the density on a bond between two like atoms of a non-metal or metalloid to those atoms.", "Electrons between the atoms, as in an electride, count as an atom's unless the density has a maximum there."], "structure": {"cell": {"a": 7.827, "c": 3.764}, "sites": [["Cu", "8i", 0.3357, 0, 0], ["Zn", "8h", 0.3297, 0.3297, 0], ["Ga", "2a", 0, 0, 0]], "relaxed_in": "r²SCAN", "starting_structure": "a calculated one from the Alexandria database"}, "values": {"mean_charges_e": {"Cu": -0.1, "Zn": 0.12, "Ga": -0.05}, "mean_basin_volumes_Å3": {"Cu": 12.6, "Zn": 12.6, "Ga": 14.5}}, "ground_state": {"method": "r²SCAN", "program": "our DFT code", "energy_above_hull_meV_per_atom": 72, "magnetic_order": "none"}, "run_times": {"this_property": ["Our DFT code, r²SCAN single point with Bader charges (9 atoms, 1,029 k-points): 58 s on 4 vCPUs (Intel Xeon)."]}}